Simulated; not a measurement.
{"formula": "CaAgSi", "space_group": "Imm2", "property": "Bader charges", "method": {"name": "r²SCAN, with Bader's analysis of the density", "program": "our DFT code", "known_error": "In our tests on over 100 crystals, our DFT code's and VASP's mean charges of an element differed by 0.01 e in the median, and by about 0.3 e at most, in perchlorates, where our DFT code's match a calculation with all the electrons."}, "notes": ["A Bader charge is not an oxidation state: in a salt it's usually smaller, and in an alloy it also counts how the atoms share the space.", "Our own script averages the atoms' charges, and gives any maximum of the density on a bond between two like atoms of a non-metal or metalloid to those atoms.", "Electrons between the atoms, as in an electride, count as an atom's unless the density has a maximum there."], "caution": "The crystal's structure or ground state is in some doubt; see the notes after the results.", "structure": {"cell": {"a": 4.536, "b": 6.973, "c": 7.788}, "sites": [["Ca", "2a", 0, 0, 0], ["Ca", "2b", 0, 0.5, 0.0693], ["Ag", "4d", 0, 0.2204, 0.3716], ["Si", "4d", 0, 0.3179, 0.7036]], "relaxed_in": "r²SCAN", "starting_structure": "a calculated one from the Open Quantum Materials Database"}, "values": {"mean_charges_e": {"Ca": 1.37, "Ag": -0.68, "Si": -0.7}, "mean_basin_volumes_Å3": {"Ca": 13.6, "Ag": 24.3, "Si": 23.7}}, "ground_state": {"method": "r²SCAN", "program": "our DFT code", "energy_above_hull_meV_per_atom": 1, "magnetic_order": "none"}, "notes_on_the_results": {"notes": ["The remaining notes are on the crystal's structure and ground state.", "Only estimates put some other structures of this formula higher, so one may still be lower. They rest partly on a stored DFT result in VASP's r²SCAN, shifted by a fit to the scale of our DFT code's r²SCAN, and partly on a structure that a learned potential relaxed, and DFT didn't."]}, "run_times": {"this_property": ["Our DFT code, r²SCAN single point with Bader charges (6 atoms, 768 k-points): 23 s on 4 vCPUs (AMD EPYC)."]}}